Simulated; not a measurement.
{"formula": "CsCdRhF6", "space_group": "Imma", "property": "band gap", "method": {"name": "HSE06, without phonons or spin–orbit coupling, but for the values that name the coupling", "program": "dft", "known_error": "In our tests on 13 compounds of Ru, Rh or Os without moments, to which it gave under 2.3 eV, HSE06's gap was always wider than the measured one, by 0.35 eV on average."}, "notes": ["If this gap lies between the filled and the empty d levels of Rh, excitations within that shell can absorb light far below it."], "structure": {"cell": {"a": 7.562, "b": 7.743, "c": 10.823}, "sites": [["Cs", "4e", 0, 0.25, 0.6179], ["Cd", "4a", 0, 0, 0], ["Rh", "4c", 0.25, 0.25, 0.25], ["F", "4e", 0, 0.25, 0.3066], ["F", "4e", 0, 0.25, 0.9075], ["F", "16j", 0.2248, 0.0664, 0.1248]], "relaxed_in": "r²SCAN", "starting_structure": "a calculated one from the Alexandria database"}, "values": {"band_gap_eV": 3.36, "gap_type": "direct", "valence_top_at": "Γ", "conduction_bottom_at": "Γ", "least_direct_gap_eV": 3.36, "band_gap_with_spin_orbit_eV": 3.31}, "ground_state": {"method": "r²SCAN", "program": "dft", "energy_above_hull_meV_per_atom": 1, "band_gap_eV": 1.54, "magnetic_order": "none"}, "notes_on_the_results": {"notes": ["The gap with spin–orbit coupling is HSE06's, less the 0.05 eV that the coupling takes from the gap in r²SCAN on this structure."]}, "run_times": {"this_property": ["HSE06 single point with band energies (18 atoms, 3×3×3 k-mesh, bands at 5 k-points): 36 s on 16 vCPUs (Intel Xeon).", "r²SCAN+SOC single point with band energies (18 atoms, 3×3×3 k-mesh, with a search for the band edges over many further k-points): 21 s on 16 vCPUs (Intel Xeon).", "Together these used 15 vCPU-minutes.", "Of these, the runs added for a study of the band edges with spin–orbit coupling (methods run: r²SCAN+SOC) used 5.6 vCPU-minutes.", "A calculation may also rest on runs that weren't added for it."]}}